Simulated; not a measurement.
{"formula": "Cs3GaSe3", "space_group": "P2_1/c", "property": "band gap", "method": {"name": "HSE06, without phonons or spin–orbit coupling, but for the values that name the coupling", "program": "dft", "known_error": "In our tests on 150 semiconductors to which it gave 1 to 4 eV, HSE06 missed the measured gap by 0.3 eV on average, and was up to about 1 eV too narrow in ionic ones."}, "notes": ["Coordinates of k are in the reciprocal axes of the conventional cell."], "structure": {"cell": {"a": 8.475, "b": 13.57, "c": 11.113, "beta": 125.89}, "sites": [["Cs", "4e", 0.1198, 0.1274, 0.4903], ["Cs", "4e", 0.1434, 0.0813, 0.8838], ["Cs", "4e", 0.3719, 0.6885, 0.5846], ["Ga", "4e", 0.4299, 0.0583, 0.3392], ["Se", "4e", 0.147, 0.1608, 0.1956], ["Se", "4e", 0.3643, 0.6065, 0.8925], ["Se", "4e", 0.3896, 0.5592, 0.2632]], "relaxed_in": "r²SCAN+rVV10", "starting_structure": "a calculated one from the Materials Project"}, "values": {"band_gap_eV": 3.26, "gap_type": "indirect", "valence_top_at": "zone-boundary point k = (0, 0, 0.5)", "conduction_bottom_at": "Γ", "least_direct_gap_eV": 3.35, "least_direct_gap_at": "Γ", "band_gap_with_spin_orbit_eV": 3.23}, "ground_state": {"method": "r²SCAN+rVV10", "program": "dft", "energy_above_hull_meV_per_atom": 0, "band_gap_eV": 2.74, "magnetic_order": "none"}, "notes_on_the_results": {"notes": ["The gap with spin–orbit coupling is HSE06's, less the 0.03 eV that the coupling takes from the gap in r²SCAN on this structure."]}, "run_times": {"this_property": ["HSE06 single point with band energies (28 atoms, 6 k-points, bands at 8 k-points): 46 s on 32 vCPUs (Intel Xeon).", "r²SCAN single point (28 atoms, 12 k-points): 38 s on 4 vCPUs (Intel Xeon).", "r²SCAN single point (28 atoms, 40 k-points): 14 s on 16 vCPUs (AMD EPYC).", "r²SCAN single point with band energies, 3 runs (28 atoms, 12 k-points): from 21 s (bands at 14 k-points) to 31 s (bands at 78 k-points) on 16 vCPUs (AMD EPYC), summing to 74 s.", "r²SCAN+SOC single point with band energies (28 atoms, 12 k-points, with a search for the band edges over many further k-points): 45 s on 16 vCPUs (AMD EPYC).", "Together these used 63 vCPU-minutes.", "Of these, the runs added for a study of the band edges with spin–orbit coupling (methods run: r²SCAN, r²SCAN+SOC) used 38 vCPU-minutes.", "A calculation may also rest on runs that weren't added for it."]}}